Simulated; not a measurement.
{"fragment": "CH2NH2", "formula": "CH4N", "face": "Rh(111)", "about": "Part of a network of reactions for the thermal atomic layer deposition of Rh on itself. The slab was cut from the crystal at rev-vdW-DF2's lattice (a = 3.811 Å), and is 6.6 Å thick, with its lowest 50% of atoms held. In rev-vdW-DF2's tests of this slab with Cl, CO and an adatom, a finer k-mesh than the energies' moved an energy of adsorption by up to 0.01 eV (0.6%), a wider cell (where the site was the same) by 0.04 eV (2.1%), and more held layers by 0.06 eV (3.0%), where the percentages are of those energies' mean size. The clean slab has no moment in rev-vdW-DF2, but r²SCAN+rVV10 has a magnetic state that is 3 meV an atom lower, which isn't used.", "method": "Plane-wave PAW DFT. rev-vdW-DF2 made the structures and vibrations, from starts that learned potentials proposed, and r²SCAN+rVV10, optB88-vdW and RPBE are single points on those structures. optB88-vdW is close kin to rev-vdW-DF2, so their agreement shows little, and RPBE has no dispersion, so it binds large fragments too weakly. A star marks what is adsorbed. Each fragment is alone in its cell on a clean face, where a film that grows is crowded and rough. Energies are electronic, with no zero-point energy unless they say so. The slab is Rh64, with its lowest 32 atoms held, in a cell of 1.01 nm² by 22.5 Å, with a dipole correction. Its k-mesh is 2×2 shifted for structures and 3×3 shifted for energies, which are extrapolated from a Gaussian smearing of 0.2 eV. Each energy had a search for lower electronic states. rev-vdW-DF2's also tested for a magnet, and the other methods have spin only where it found one. Free molecules and solids were relaxed in rev-vdW-DF2 too, in cells and meshes of their own, and each method has one cutoff for them and the slab. Atoms count as bonded within 1.22 times the sum of their covalent radii plus 0.1 Å, and hollows of different stacking aren't told apart. Wavenumbers are with the slab held still, so by the reduced mass the stretch of a bond to one of its atoms is too low, by up to about half where that atom is much the lighter.", "search": "The learned potential PET-MAD relaxed 40 starts, which were made by docking it at random sites. It then tried 16 changes to the lowest. Another learned potential relaxed 96 more starts. DFT relaxed 2 of the proposed structures.", "known_errors": ["Against 9 binding energies of H, O and small molecules on Ru, Rh and Ir, derived from measurements, the mean absolute error was 0.33 eV (29% of the mean size) in rev-vdW-DF2, 0.49 (43%) in r²SCAN+rVV10, 0.33 (29%) in optB88-vdW and 0.29 (25%) in RPBE. In rev-vdW-DF2, all of them were too strong. RPBE's error is mostly that of NH₃ and two alkanes, which it binds too weakly or not at all. In rev-vdW-DF2, 7 differences between them of over 0.2 eV (0.61 on average) were 25% off, and 100% had the right sign. So rev-vdW-DF2 missed our pass mark (0.2 eV and 25%, with differences under 50% off and 85% right in sign). Trends between faces are barely tested. No measured case had a halogen, a precursor or a large ligand, or was on Mo or a compound.", "A random 75 early fragments were searched again, about three times as hard and from another seed. In rev-vdW-DF2 that found a state over 0.1 eV lower (3% of a mean formation energy) in 6 of them, by at most 0.8 eV. The larger ones among them had had about 50 to 65 starts on PET-MAD, where later ones have 112."], "formation_energy_eV": {"reaction": "CH4(g) + NH3(g) → CH2NH2* + 1.5 H2(g)", "rev-vdW-DF2": 0.11, "r²SCAN+rVV10": 0.1, "optB88-vdW": 0.11, "RPBE": 1.07, "range": "0.97 eV, 279% of their mean size (0.01 eV without RPBE)", "signs": "agree"}, "in_rev-vdW-DF2": {"bonded": "C to 1 Rh; N to 1 Rh", "bonds_to_the_slab_Å": {"C1–Rh(s)": [2.08], "N4–Rh(s)": [2.11]}, "own_bonds_Å": {"C1–H2": 1.1, "C1–H3": 1.1, "C1–N4": 1.48, "N4–H5": 1.02, "N4–H6": 1.02}, "bader_charge_e": 0.06, "bader_charges_e": {"C1": 0.18, "H2": 0.03, "H3": 0.03, "N4": -0.96, "H5": 0.39, "H6": 0.39}, "work_function_eV": {"clean": 5.43, "with_it": 4.5}, "d_band_centre_of_the_bonded_atoms_when_clean_eV": -1.77, "largest_move_of_a_slab_atom_Å": 0.14, "wavenumbers_cm-1": "107 124 184 397 502 579 626 887 988 990 1074 1263 1394 1549 2959 3033 3338 3426", "structure_Å": "C1 0.00 0.00 2.12; H2 0.98 0.13 2.59; H3 -0.58 -0.80 2.60; N4 -0.75 1.27 2.13; H5 -0.23 2.04 2.57; H6 -1.68 1.19 2.56; Rh(s) 0.32 -0.56 0.14; Rh(s) -1.02 1.75 0.09"}, "run_times": ["a search for a fragment's poses with the learned potential PET-MAD (70 atoms): 210 s on 16 vCPUs (AMD EPYC).", "relaxations with a learned potential, and not DFT (70 atoms): 14 s on one shared H100.", "rev-vdW-DF2 relaxation of a slab, 3 runs (64 to 70 atoms): 27 to 175 s each on 16 vCPUs (AMD EPYC).", "rev-vdW-DF2 single point on a slab, with a search for lower electronic states, 3 runs (64 to 70 atoms): 21 to 311 s each on 16 vCPUs (AMD EPYC).", "r²SCAN+rVV10 single point on a slab, with a search for lower electronic states, 2 runs (64 to 70 atoms): 103 to 192 s each on 16 vCPUs (AMD EPYC).", "optB88-vdW single point on a slab, with a search for lower electronic states, 2 runs (64 to 70 atoms): 43 to 79 s each on 16 vCPUs (AMD EPYC).", "RPBE single point on a slab, with a search for lower electronic states, 2 runs (64 to 70 atoms): 26 to 45 s each on 16 vCPUs (AMD EPYC).", "rev-vdW-DF2 force constants of an adsorbate by finite differences in the DFT code (70 atoms): 633 s on 16 vCPUs (AMD EPYC)."]}